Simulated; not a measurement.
{"formula": "Mg5Si2O8F2", "space_group": "P2_1/c", "property": "Seebeck coefficient against doping and temperature", "of": {"carriers": "holes"}, "method": {"name": "Boltzmann equation at a constant relaxation time, on HSE06's bands with spin–orbit coupling, as our own script fitted them to its levels and r²SCAN's", "program": "The DFT code and BoltzTraP2 26.3.1", "known_error": "In our only tests with gaps over 1 eV in r²SCAN, on three oxides and TiCoSb, whose gaps reach 2.2 eV, it fell short of all 14 measured coefficients, typically by a third. Our checks add no k-points between the lines that a note describes, so a value can occasionally be off by several times what they show, above all where many bands cross near an edge, as in a supercell."}, "notes": ["Each mass is that of one parabolic band with as many holes and the same conductivity or Seebeck coefficient.", "The values without an axis are for grains of all orientations side by side. In so low a symmetry the axes are the conductivity's principal ones, which are found anew at each doping and temperature.", "While one sign of carrier conducts, the coefficient depends on how the relaxation time changes with energy, and not on its length. The second set of values has scattering in proportion to the density of states, which in doped crystals missed measurements by more, nearly always falling short, and sometimes had the wrong sign.", "Doping only moves the Fermi level in the static crystal's bands, which is crude at 10²¹ per cm³. Phonon drag and polarons are left out, and whether the crystal can be so doped or so heated isn't calculated.", "The remaining notes are on the crystal's structure and ground state.", "The gap in r²SCAN is typically 20 to 30% too narrow, by our tests."], "caution": "Some of these results are doubtful; see the notes after them.", "structure": {"cell": {"a": 7.784, "b": 4.726, "c": 10.232, "beta": 109.22}, "sites": [["Mg", "2a", 0, 0, 0], ["Mg", "4e", 0.1983, 0.0077, 0.3282], ["Mg", "4e", 0.4202, 0.0077, 0.1128], ["Si", "4e", 0.2041, 0.5768, 0.1443], ["O", "4e", 0.026, 0.725, 0.1678], ["O", "4e", 0.2066, 0.2353, 0.1453], ["O", "4e", 0.2079, 0.7218, 0.9991], ["O", "4e", 0.3762, 0.731, 0.2604], ["F", "4e", 0.3944, 0.2235, 0.9399]], "relaxed_in": "r²SCAN", "starting_structure": "a measured one from the Crystallography Open Database"}, "values": {"net_doping_per_cm3": [1e+18, 1e+19, 1e+20, 1e+21], "seebeck_coefficient_microvolt_per_K": {"300 K": [696, 498, 300, 114], "600 K": [758, 560, 362, 165], "900 K": [795, 596, 398, 201]}, "seebeck_coefficient_with_scattering_by_density_of_states_microvolt_per_K": {"300 K": [658, 460, 264, 84], "600 K": [728, 529, 331, 138], "900 K": [768, 570, 372, 176]}, "seebeck_coefficient_by_axis_microvolt_per_K": {"best conducting": {"300 K": [700, 502, 304, 116], "600 K": [756, 558, 359, 160], "900 K": [784, 586, 387, 187]}, "second": {"300 K": [697, 498, 301, 114], "600 K": [768, 570, 372, 179], "900 K": [825, 626, 428, 237]}, "third": {"300 K": [663, 465, 267, 84], "600 K": [758, 559, 363, 183], "900 K": [823, 625, 428, 240]}}, "conductivity_over_relaxation_time_1e18_per_ohm_m_s": {"300 K": [0.0066, 0.066, 0.65, 5.9], "600 K": [0.005, 0.05, 0.5, 4.5], "900 K": [0.0038, 0.038, 0.38, 3.4]}, "conductivity_over_relaxation_time_by_axis_1e18_per_ohm_m_s": {"best conducting": {"300 K": [0.015, 0.15, 1.5, 14], "600 K": [0.011, 0.11, 1.1, 10], "900 K": [0.0084, 0.084, 0.83, 7.5]}, "second": {"300 K": [0.0031, 0.031, 0.3, 2.7], "600 K": [0.0024, 0.024, 0.24, 2.2], "900 K": [0.002, 0.02, 0.2, 1.9]}, "third": {"300 K": [0.0019, 0.019, 0.18, 1.2], "600 K": [0.0012, 0.012, 0.12, 0.99], "900 K": [0.00097, 0.0097, 0.096, 0.89]}}, "fermi_level_below_the_valence_band_top_eV": {"300 K": [-0.15, -0.09, -0.03, 0.06], "600 K": [-0.35, -0.23, -0.11, 0.02], "900 K": [-0.58, -0.4, -0.22, -0.03]}, "conductivity_mass_in_electron_masses": {"300 K": [4.3, 4.3, 4.3, 4.8], "600 K": [5.6, 5.6, 5.7, 6.3], "900 K": [7.4, 7.4, 7.5, 8.3]}, "seebeck_mass_in_electron_masses": {"300 K": [4.8, 4.8, 4.7, 4.2], "600 K": [3.9, 3.9, 3.8, 3.5], "900 K": [3.4, 3.4, 3.4, 3.2]}, "highest_power_factor_over_relaxation_time_1e10_W_per_m_K2_s": {"300 K": 8.8, "600 K": 12, "900 K": 14}, "doping_at_that_power_factor_per_cm3": {"300 K": 5e+20, "600 K": 8e+20, "900 K": 1e+21}, "seebeck_coefficient_at_that_power_factor_microvolt_per_K": {"300 K": 170, "600 K": 188, "900 K": 201}, "gap_of_these_bands_eV": 7.02}, "ground_state": {"method": "r²SCAN", "program": "dft", "energy_above_hull_meV_per_atom": 0, "magnetic_order": "none"}, "notes_on_the_results": {"notes": ["The bands are r²SCAN's, corrected by a fit to HSE06's own levels at 36 k-points. Near the edges the fit misses a point that is left out of it by about 1 meV, on average.", "The bands have a gap of 7.02 eV, against a gap of 5.97 eV in r²SCAN with spin–orbit coupling.", "Within 0.3 eV of their top, the valence bands have maxima at Γ (one valley) and at the zone-boundary point k = (0.5, 0.5, 0) (one valley, 0.16 eV lower). Here k is in the reciprocal axes of the conventional cell. Valleys with a barrier of under 15 meV between them count as one. Where two bands cross, the interpolation can make the crossing look like a valley.", "The sums count the calculated bands' states within 1.2 eV of the band edges, with BoltzTraP2's limit on the Fermi function's argument (fd._FD_XMAX) set to 60. For the second set, our script finds the mean squared velocity at each energy in bins of 0.005 meV, on up to eight randomly shifted k-meshes.", "BoltzTraP2 interpolated the bands from 850 k-points that symmetry leaves distinct, and misses further points near the edges by about 1 meV. The crystal's lattice planes lie up to 9.7 Å apart, so each k-point near a band edge was put on a line of 16 across the zone, at right angles to those planes. As a check, the sums were repeated with lines of half as many, and with a Fourier series that is smoother from one line to the next, each time with other random shifts. That changes the given tables of Seebeck coefficients and conductivities by 3% or less, with a coefficient's size taken as at least 86 μV/K and at most 500.", "The highest power factor is sought among the dopings of 10¹⁷ to 10²¹ per cm³ that give the coefficient the carriers' own sign, and leave the Fermi level within 0.5 eV of the gap. At 900 K it is still rising at one of those limits."]}, "run_times": {"this_property": ["r²SCAN+SOC single point with band energies, 5 runs (34 atoms, 32 k-points): from 20 s (bands at 6 k-points) to 57 s (bands at 61 k-points) on 16 vCPUs (AMD EPYC), summing to 3.7 min.", "Gaussian-process model of a hybrid's correction to the bands, 3 runs: 2 s each on 4 vCPUs (AMD EPYC), summing to 6 s.", "HSE06+SOC single point with band energies, 5 runs (34 atoms, 12 k-points, bands at 6 k-points, light settings): 80 to 91 s each on 32 vCPUs (AMD EPYC), summing to 7.1 min.", "r²SCAN+SOC single point with band energies, 10 runs (34 atoms, 32 k-points): from 74 s (bands at 67 k-points) to 3.0 min (bands at 68 k-points) on 16 vCPUs (Intel Xeon), summing to 21 min.", "BoltzTraP2, band interpolation and Boltzmann transport, 3 runs (34 atoms, 18 bands): from 24 s (431 irreducible k-points) to 29 s (850 irreducible k-points) on 4 vCPUs (Intel Xeon), summing to 80 s.", "BoltzTraP2, band interpolation and search for valleys (34 atoms, 18 bands, 179 irreducible k-points): 3 s on 4 vCPUs (Intel Xeon).", "Together these used 11 vCPU-hours."]}}